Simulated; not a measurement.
{"formula": "LaAu(CO3)2", "space_group": "C2/c", "property": "electric field gradients and quadrupole couplings", "method": {"name": "r²SCAN", "program": "dft", "known_error": "These runs use's own PAW data, which differ from the ground state's."}, "notes": ["The gradients are for atoms at rest. Vzz is the tensor's principal value of largest size. A coupling is the size of eQVzz/h, for the isotope's tabulated quadrupole moment Q (Stone, IAEA, INDC(NDS)-0833, 2021). A site's number counts its element's sites in the structure's order.", "Spin–orbit coupling is left out, which can move the gradients at and beside Au. In our tests it moved some heavy elements' by next to nothing, and Bi's in Bi₂Se₃ by over half.", "The remaining notes are on the crystal's structure and ground state.", "In our tests on compounds of Rh, Ir, Pd, Pt or Au with oxygen or a halogen, the gap in r²SCAN was typically 30 to 50% narrower than HSE06's, which may itself be too wide.", "With spin–orbit coupling a gap in r²SCAN is usually too narrow, so it needn't be nearer the real one than the gap without."], "caution": "Some of these results are doubtful; see the notes after them.", "values": {"sites": {"La": {"Vzz_1e21_V_per_m2": -15.2, "asymmetry": 0.6, "isotope": "139La", "quadrupole_coupling_size_MHz": 75.6, "highest_NQR_line_MHz": 15.6}, "Au": {"Vzz_1e21_V_per_m2": -33.9, "asymmetry": 0.16, "Vzz_axis": "towards a neighbouring O", "isotope": "197Au", "quadrupole_coupling_size_MHz": 449, "highest_NQR_line_MHz": 225}, "C": {"Vzz_1e21_V_per_m2": 3.09, "asymmetry": 0.3}, "O1": {"Vzz_1e21_V_per_m2": 11.6, "asymmetry": 0.64, "isotope": "17O", "quadrupole_coupling_size_MHz": 7.2, "highest_NQR_line_MHz": 2.02}, "O2": {"Vzz_1e21_V_per_m2": -11.9, "asymmetry": 0.88, "isotope": "17O", "quadrupole_coupling_size_MHz": 7.39, "highest_NQR_line_MHz": 2.0}, "O3": {"Vzz_1e21_V_per_m2": 12.3, "asymmetry": 0.17, "isotope": "17O", "quadrupole_coupling_size_MHz": 7.63, "highest_NQR_line_MHz": 2.28}}}, "structure": {"cell": {"a": 9.75, "b": 9.218, "c": 7.805, "beta": 124.48}, "sites": [["La", "4e", 0, 0.0831, 0.25], ["Au", "4e", 0, 0.5907, 0.25], ["C", "8f", 0.24, 0.3646, 0.205], ["O", "8f", 0.1239, 0.0923, 0.6278], ["O", "8f", 0.1446, 0.2748, 0.2062], ["O", "8f", 0.2141, 0.4241, 0.0366]], "relaxed_in": "r²SCAN", "starting_structure": "a calculated one from the Alexandria database"}, "ground_state": {"method": "r²SCAN", "program": "dft", "energy_above_hull_meV_per_atom": 64, "magnetic_order": "none"}, "notes_on_the_results": {"notes": ["By Löwdin's projections in the DFT code, Au's d orbitals hold 9.58 electrons, and dxy + dx²−y² − (dxz + dyz)/2 − dz² is +0.39, with z along the axis of Vzz. These counts move charge from anions to cations, so they compare only between sites with like neighbours, and to about 0.03 electron. A positive imbalance makes Vzz more positive, but uneven p orbitals, which aren't counted, often outweigh it.", "The gradient at Au is less sure than the known error says. Those of linear gold(I) were 11 to 38% too small, and those of square-planar gold(III) up to 1.9 mm/s off, most of all where the measured one is near zero.", "Where the asymmetry is near 1, Vzz's sign and axis say little."]}, "run_times": {"this_property": ["r²SCAN single point with electric field gradients (20 atoms, 128 k-points): 34 s on 4 vCPUs (Intel Xeon).", "r²SCAN single point (20 atoms, 128 k-points): 20 s on 16 vCPUs (AMD EPYC).", "Together these used 7.6 vCPU-minutes."]}}